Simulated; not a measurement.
{"formula": "Ba2SnO4", "space_group": "I4/mmm", "property": "vacancy", "of": {"defect": "O vacancy", "site": ["O", "4c", 0, 0.5, 0], "charge": 0}, "method": {"name": "r²SCAN supercell, relaxed in a fixed cell", "program": "dft", "known_error": "In 25 pure metals the vacancy's energy was 0.3 eV from the measured one on average and up to 1.1 eV off, and O's in twelve oxides 0.8 eV and up to 1.9; no alloy or metallic compound was checked, and of magnetic compounds only two oxides, whose O vacancies were 0.3 and 0.9 eV too high."}, "notes": ["It is in a supercell of 63 atoms that repeats every 11.1 Å.", "In the compound the chemical potential of O is at most its element's, and wherever it is lower, the vacancy costs less by as much.", "Only the neutral defect was calculated, though in a crystal with a gap a charged one may cost less.", "An element's sites are numbered in the order in which the structure lists them.", "The values leave out spin–orbit coupling.", "The remaining notes are on the crystal's structure and ground state.", "The gap in r²SCAN is typically 20 to 30% too narrow, by our tests."], "structure": {"cell": {"a": 4.159, "c": 13.311}, "sites": [["Ba", "4e", 0, 0, 0.3538], ["Sn", "2a", 0, 0, 0], ["O", "4c", 0, 0.5, 0], ["O", "4e", 0, 0, 0.1552]], "relaxed_in": "r²SCAN", "starting_structure": "a measured one from the Crystallography Open Database"}, "values": {"formation_energy_with_its_atom_put_in_its_element_eV": 4.78, "the_same_with_no_atom_moved_eV": 5.0, "element_as": "O₂ molecules", "change_of_net_moment_muB": 0.0}, "ground_state": {"method": "r²SCAN", "program": "dft", "energy_above_hull_meV_per_atom": 0, "magnetic_order": "none"}, "notes_on_the_results": {"notes": ["Of the sites that DFT relaxed, the cheapest is O1.", "Relaxing moves the nearest atoms: 2 Sn by 0.15 Å inwards on average.", "The crystal's gap in r²SCAN is 3.45 eV, and the vacancy leaves 2.0 electrons in it, about 1.6 eV above the valence band.", "A learned potential (PET-OMat) gave DFT its first guesses, and found no other low minimum by pushing the atoms around this vacancy. Also relaxed: O2, 0.06 eV higher (its largest move is Sn's 0.22 Å and its highest filled level lies about 1.6 eV above the valence band)."]}, "run_times": {"this_property": ["The learned potential PET-OMat, relaxations of a supercell with a vacancy (62 atoms, 2 defect positions): 28 s on 16 vCPUs (Intel Xeon).", "r²SCAN relaxation in a fixed cell, 3 runs (2×2×2 k-mesh): from 71 s (63 atoms, 3 steps) to 1.8 min (62 atoms, 7 steps) on 16 vCPUs (AMD EPYC), summing to 4.7 min.", "r²SCAN single point, 6 runs (62 atoms): from 19 s (16 k-points) to 62 s (2×2×2 k-mesh, spin-polarised) on 16 vCPUs, summing to 4.3 min.", "r²SCAN single point, 4 runs: from 4 s (7 atoms, 72 k-points) to 79 s (62 atoms, 2×2×2 k-mesh) on 4 vCPUs (Intel Xeon), summing to 2.5 min.", "Together these used 2.7 vCPU-hours.", "Its runs, timed or not, include those on the perfect crystal, but not any shared ones behind its element's energy."]}}